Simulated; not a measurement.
{"formula": "PtO2", "space_group": "Pnnm", "property": "spin–orbit splittings at the band edges", "method": {"name": "r²SCAN with spin–orbit coupling", "program": "dft", "known_error": "In our tests on 11 semiconductors with no atom heavier than tellurium, r²SCAN's split-off energies were typically 5% under the measured ones (in Carrier and Wei, arXiv:cond-mat/0403409), while its gaps are usually too narrow, and its spin splittings have had only one test against measurement (Sakano et al., arXiv:1205.3005)."}, "notes": ["The bands, and so the gap, were made self-consistent with spin–orbit coupling, with no atom moved.", "The crystal has an inversion, which with time reversal keeps every level twofold, so no band's spins are split.", "Coordinates of k are in the reciprocal axes of the conventional cell.", "The remaining notes are on the crystal's structure and ground state.", "The measured crystal that matches it was made under high pressure, and may be only metastable at normal pressure."], "caution": "The crystal's structure or ground state is in some doubt; see the notes after the results.", "values": {"r²SCAN_gap_without_the_coupling_eV": 0.83, "r²SCAN_gap_with_the_coupling_eV": 0.82, "valence_top_at": "near k = (0, 0.24, 0)", "conduction_bottom_at": "zone-boundary point k = (0.5, 0, 0.5)", "valence_spin_splitting_meV": 0, "valence_spin_splitting_coefficient_α_eV_Å": 0, "conduction_spin_splitting_meV": 0, "conduction_spin_splitting_coefficient_α_eV_Å": 0}, "measured": ["Measured on PtO2 (P-3m1): band gap 1.8 eV (nanostructure, quoted from Jin et al.)."], "structure": {"cell": {"a": 4.53, "b": 4.51, "c": 3.147}, "sites": [["Pt", "2a", 0, 0, 0], ["O", "4g", 0.2621, 0.3578, 0]], "relaxed_in": "r²SCAN", "starting_structure": "a measured one from the Crystallography Open Database"}, "ground_state": {"method": "r²SCAN", "program": "dft", "energy_above_hull_meV_per_atom": 0, "magnetic_order": "none"}, "notes_on_the_results": {"notes": ["Without the coupling, neither edge is a threefold level that lies clear of the other bands, so no split-off energy is given.", "The remaining notes are on the crystal's structure and ground state.", "In our tests on compounds of Rh, Ir, Pd, Pt or Au with oxygen or a halogen, so narrow a gap in r²SCAN was typically 45 to 65% narrower than HSE06's, which may itself be too wide."]}, "run_times": {"this_property": ["r²SCAN+SOC single point with band energies (6 atoms, 240 k-points, with a search for the band edges): 44 s on 16 vCPUs (Intel Xeon)."]}}